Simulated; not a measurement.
{"step": "SiH2I2* → SiHI2* + H*", "covered_by": "iPr-dad*, 1 in the cell, or 0.6 a nm²", "abbreviations": {"iPr-dad": "1,4-diisopropyl-1,4-diazabutadiene, C8H16N2"}, "face": "CoSi(100)", "about": "Part of a network of reactions for the thermal atomic layer deposition of CoSi on itself. The slab was cut from the crystal at rev-vdW-DF2's lattice (a = 4.419 Å), and is 7.5 Å thick, with its lowest 50% of atoms held and Co and Si outermost. In rev-vdW-DF2 it had the lowest surface energy, by only 1 to 3%, of 29 endings of 6 low-index faces that aren't polar, each in its smallest cell, at chemical potentials midway between those of the film's equilibria with its two neighbouring solids. In rev-vdW-DF2's tests of this slab with Cl, CO and an adatom, a finer k-mesh than the energies' moved an energy of adsorption by up to 0.008 eV (0.5%), a wider cell (where the site was the same) by 0.005 eV (0.3%), and more held layers by 0.01 eV (0.7%), where the percentages are of those energies' mean size. The clean slab has no moment in rev-vdW-DF2, but r²SCAN+rVV10 has a magnetic state that is 20 meV an atom lower, which isn't used.", "method": "Plane-wave PAW DFT in our DFT code. rev-vdW-DF2 made the structures and vibrations, from starts that learned potentials proposed, and r²SCAN+rVV10, optB88-vdW and RPBE are single points on those structures. optB88-vdW is close kin to rev-vdW-DF2, so their agreement shows little. RPBE has no dispersion, so it binds large fragments too weakly, to the slab and to each other. A star marks what is adsorbed. Energies are electronic, with no zero-point energy unless they say so. PET-MAD ran with D3 dispersion. The slab is Co64Si64, with its lowest 64 atoms held, in a cell of 1.56 nm² by 25 Å, with a dipole correction. Its k-mesh is 2×2 shifted for structures and 2×2 shifted for energies, which are extrapolated from a Gaussian smearing of 0.2 eV. Each energy had a search for lower electronic states. rev-vdW-DF2's also tested for a magnet, and the other methods have spin only where it found one. In a bond or a structure the slab's atoms are marked (s) and the layer's (l), and z is from the slab's highest atom under the layer alone. Atoms count as bonded within 1.22 times the sum of their covalent radii plus 0.1 Å, and hollows of different stacking aren't told apart. Wavenumbers are with the slab held still, so by the reduced mass the stretch of a bond to one of its atoms is too low, by up to about half where that atom is much the lighter. The layer is held still too, so the stretch of a heavy atom's bond to one of its light atoms can be several times too low. The layer's copies are spectators, and whatever the equation names is added to them. Every structure has that same count, which stay whole on the slab but are arranged anew, and its energy is taken against the layer alone, as its own search arranged it, which needn't be the lowest way. What is added can squeeze the spectators into the rest of a small cell, which can cost more than on a wide face at this coverage. Only a metal atom that is added, bare or in a complex, may bond to spectators, and not if one of its ligands is their like. Any other bond to one counts as another species, and so as another step. Whether such a layer would form, or last at a process's temperature, isn't tested here. Each reactant and product is at its lowest found, in a cell of its own with the whole layer. But SiH2I2* was sought by landing the free molecule, so a lower form may lie behind a barrier. A path may pass through such a form, and the values still count from the given one.", "the_layer_alone_in_rev-vdW-DF2": {"copies_by_their_bonds": {"C to 1 Co; C to 1 Co and 1 Si; N to 1 Co and 1 Si; N to 1 Si": 1}}, "search": "The learned potential PET-MAD began 18 scans and 40 guesses with the bonds half made, tried tops in 96 further arrangements of the spectators, and refined the lowest. DFT tried 3 of its lowest paths, and a lower one may exist. Moves between sites, of the spectators too, are taken to be faster than the step.", "known_errors": ["Against 15 barriers of small molecules on Ru, Rh, Ir and NiAl, derived from measurements (three are those of functionals that match molecular beams, one of them RPBE), the mean absolute error was 0.41 eV (46% of the mean size) in rev-vdW-DF2, 0.50 (55%) in r²SCAN+rVV10, 0.35 (39%) in optB88-vdW and 0.16 (18%) in RPBE. On average rev-vdW-DF2 put the 7 from the gas 0.56 eV (77%) too low, the 5 splittings on the surface 0.29 eV (31%) too low and the 3 recombinations 0.28 eV (22%) too high. In rev-vdW-DF2, 29 differences between them of over 0.2 eV (0.87 on average) were 58% off, and 86% had the right sign. So rev-vdW-DF2 missed our pass mark (0.2 eV and 25%, with differences under 50% off and 85% right in sign). RPBE met it. Trends between faces are barely tested. No measured case had a halogen, a precursor or a large ligand, or was on Mo or a silicide.", "That check is of clean faces. Among spectators only two values were checked, water's binding among O on Ru and CO's barrier to burning among O on Rh (with 0.44 of a layer, against the measured 0.5), and the mean absolute error was 0.18 eV (20% of the mean size) in rev-vdW-DF2, 0.33 (37%) in r²SCAN+rVV10, 0.18 (21%) in optB88-vdW and 0.27 (30%) in RPBE. These are too few for a pass.", "A lower arrangement may exist. A fragment that is no step's reactant has seldom had such a start.", "Of 161 random states and tops on covered faces, a search twice as long from another seed found one lower by over 0.1 eV for 29 (18%), by 1.12 eV at most, and only a higher one for 25. It found one for 1 of the 2 that had none.", "In 14 random cases with no spin in the narrower cells, VASP's r²SCAN+rVV10 gave the saddles' heights over their two ends within 0.008 eV of this program's on average (1.0% of their mean size), and 0.04 eV at worst."], "outcome": "The top is a saddle that was converged on DFT's forces, with a negative curvature along its mode. DFT relaxations from its two sides gave the structures before and after it. Those could stop at 0.05 eV/Å, so either may be a shelf and no true minimum.", "top_above_the_reactants_eV": {"covered": {"rev-vdW-DF2": 0.23, "r²SCAN+rVV10": 0.25, "optB88-vdW": 0.27, "RPBE": 0.26, "range": "0.04 eV, 16% of their mean size (0.04 eV without RPBE)"}}, "top_above_the_free_molecule_eV": {"covered": {"rev-vdW-DF2": -2.37, "r²SCAN+rVV10": -2.58, "optB88-vdW": -2.29, "RPBE": -0.86, "range": "1.72 eV, 85% of their mean size (0.29 eV without RPBE)", "signs": "agree"}, "clean": {"rev-vdW-DF2": -1.89, "r²SCAN+rVV10": -2.0, "optB88-vdW": -1.84, "RPBE": -0.61}}, "top_above_the_products_eV": {"covered": {"rev-vdW-DF2": 0.6, "r²SCAN+rVV10": 0.56, "optB88-vdW": 0.62, "RPBE": 0.31, "range": "0.31 eV, 59% of their mean size (0.06 eV without RPBE)"}, "clean": {"rev-vdW-DF2": 0.84, "r²SCAN+rVV10": 1.01, "optB88-vdW": 0.65, "RPBE": 0.77}}, "reaction_energy_eV": {"covered": {"rev-vdW-DF2": -0.37, "r²SCAN+rVV10": -0.31, "optB88-vdW": -0.36, "RPBE": -0.05, "range": "0.32 eV, 117% of their mean size (0.06 eV without RPBE)", "signs": "agree"}}, "rise_of_the_top_from_the_clean_face_eV": {"rev-vdW-DF2": -0.47, "r²SCAN+rVV10": -0.58, "optB88-vdW": -0.45, "RPBE": -0.25, "range": "0.33 eV, 75% of their mean size (0.13 eV without RPBE)", "signs": "agree"}, "entrance": "PET-MAD pressed the molecule through the layer onto the slab and lifted it off in several ways, and DFT relaxed only the highest point of the lowest one or two, with the height of its centre held and springs that keep its bonds from stretching far, which can raise it. A point whose layer then moved by over 0.8 Å is passed over, so the easiest way in may be lower. It lay 4.7 Å from the slab, and at -0.14 eV against the free molecule in rev-vdW-DF2. So no clear barrier over the gas was seen, but the potential may hide one further in. The layer moved by up to 0.4 Å in that relaxation, so a point further in may lie higher.", "rates": {"about": "By transition-state theory, at kT/h over the highest in free energy of the top and the two sides, with no tunnelling, diffusion or count of equivalent paths. Where two fragments meet, a constant is per site, and is to be multiplied by both coverages. The adsorbate's atoms vibrate harmonically on a rigid slab, with imaginary modes and those under 50 cm⁻¹ raised to that, which understates the entropy of what is loosely bound. They leave out the layer's own vibrations and the entropy of its arrangements.", "°C": [200, 300, 400], "forward": {"rev-vdW-DF2_zero_point_change_to_the_top_eV": -0.06, "rev-vdW-DF2_prefactor_over_the_top_at_300_°C_per_s": "1.1e+13", "log10_rate_constant_per_s": {"rev-vdW-DF2": [11.1, 11.5, 11.8], "r²SCAN+rVV10": [11.0, 11.4, 11.7], "optB88-vdW": [10.8, 11.2, 11.5], "RPBE": [10.8, 11.2, 11.6], "range": [0.3, 0.3, 0.3], "range_without_RPBE": [0.3, 0.3, 0.3]}}, "backward": {"rev-vdW-DF2_zero_point_change_to_the_top_eV": -0.02, "rev-vdW-DF2_prefactor_over_the_top_at_300_°C_per_s": "5.2e+12", "log10_rate_constant_per_s": {"rev-vdW-DF2": [6.5, 7.6, 8.4], "r²SCAN+rVV10": [6.9, 8.0, 8.7], "optB88-vdW": [6.3, 7.4, 8.2], "RPBE": [9.6, 10.1, 10.5], "range": [3.3, 2.7, 2.3], "range_without_RPBE": [0.6, 0.6, 0.5]}}, "from_the_gas": {"about": "Of an ideal gas that is trapped at every collision, and then either leaves or takes this step, on 15 sites a nm². It assumes a free way to where the path begins, which may be a ready hole in the layer, so the real chance may be orders of magnitude lower.", "collisions_per_site_and_s_at_10_Pa": [4800.0, 4400.0, 4000.0], "log10_chance_per_collision_if_the_way_in_is_free": {"rev-vdW-DF2": [0.0, 0.0, 0.0], "r²SCAN+rVV10": [0.0, 0.0, 0.0], "optB88-vdW": [0.0, 0.0, 0.0], "RPBE": [0.0, 0.0, 0.0], "range": [0.0, 0.0, 0.0], "range_without_RPBE": [0.0, 0.0, 0.0]}}}, "in_rev-vdW-DF2": {"apart": {"SiH2I2*": "I to 1 Co; Si to 1 Co; H to 1 Co", "H*": "H to 1 Co", "SiHI2*": "I to 1 Co; Si to 1 Co and 1 Si; I to 1 Co and 1 Si"}, "along_the_path": {"before": {"eV_against_the_top_on_the_structures_mesh": -0.23, "parting_Si2–H3_Å": 1.87, "bonded": "I to 1 Co; Si to 1 Co; H to 1 Co"}, "top": {"eV_against_the_top_on_the_structures_mesh": 0.0, "parting_Si2–H3_Å": 2.63, "bonded": "I to 1 Co; Si to 1 Co; H to 1 Co; I to 1 Si"}, "after": {"eV_against_the_top_on_the_structures_mesh": -0.01, "parting_Si2–H3_Å": 2.8, "bonded": "I to 1 Co; Si to 1 Co; H to 2 Co; I to 1 Si"}}, "at_the_top": {"bonds_to_the_slab_Å": {"I1–Co(s)": [2.61], "Si2–Co(s)": [2.18], "H3–Co(s)": [1.57], "I5–Si(s)": [3.07]}, "own_bonds_Å": {"I1–Si2": 2.68, "Si2–H4": 1.51, "Si2–I5": 2.65}, "bader_charge_e": -0.36, "bader_charges_e": {"I1": -0.34, "Si2": 1.27, "H3": -0.24, "H4": -0.63, "I5": -0.41}, "work_function_eV": {"the_layer_alone": 3.91, "with_it": 4.13}, "wavenumbers_cm-1": "375i 27 39 58 71 94 101 222 236 320 527 613 653 1608 2060", "moment_of_the_cell_μB": {"the_layer_alone": 0.19, "with_it": 0}, "to_the_nearest_spectators_Å": ["I5–H(l) 3.09"], "structure_Å": "I1 0.00 0.00 2.45; Si2 1.53 2.17 2.08; H3 3.67 2.84 0.70; H4 2.28 2.04 3.38; I5 -0.34 3.84 2.94; Co(s) -0.81 -0.46 0.01; Co(s) 2.26 2.56 0.06; Si(s) 0.10 3.65 -0.09; H(l) 1.09 6.40 1.97"}}, "notes": ["Some of the clean face's values are from a cell of another width.", "On the clean face, the Si–H distance is already 2.03 Å in the minimum before the saddle, which is past what counts as a bond. "], "doubts": ["Some of these results are doubtful; see the notes after them."], "notes_on_the_results": {"doubts": ["In rev-vdW-DF2 2 of 5 starts of SiH2I2* didn't stay as they were. The lowest of those became SiH2I* + I*, 0.13 eV below the given state, which may be short-lived.", "On PET-MAD 11 of 56 starts of SiH2I2* broke up, so it may split where it reaches the slab, as most of those starts put it in a ready hole in the layer. Its state is only the lowest that stayed whole.", "In rev-vdW-DF2 1 of 4 starts of SiHI2* didn't stay as they were. The lowest of those became SiHI* + I*, 0.07 eV below the given state, which may be short-lived.", "The layer alone has a moment, but r²SCAN+rVV10 would make the whole slab a magnet. So that method ran without spin, and its energy includes rev-vdW-DF2's change with spin, of -0.00 eV."]}, "run_times": ["a search for a fragment's layers with the learned potential PET-MAD (284 atoms): 8,229 s on 16 vCPUs (AMD EPYC).", "anneals by molecular dynamics, and relaxations with a learned potential, and not DFT (154 atoms): 117 s on one shared H100.", "relaxations with a learned potential, and not DFT (154 atoms): 3 s on one shared H100.", "rev-vdW-DF2 relaxation of a slab in our DFT code, 5 runs (154 atoms): 309 to 691 s each on 16 vCPUs (AMD EPYC).", "rev-vdW-DF2 single point on a slab in our DFT code, with a search for lower electronic states, 4 runs (154 to 159 atoms): 78 to 3,207 s each on 16 vCPUs (AMD EPYC, Intel Xeon).", "a search for a fragment's poses with the learned potential PET-MAD (133 atoms): 1,487 s on 16 vCPUs (AMD EPYC).", "a search for a step's saddles with the learned potential PET-MAD, 2 runs (133 to 159 atoms): 1,823 to 1,880 s each on 16 vCPUs (AMD EPYC, Intel Xeon).", "a search for a fragment's poses among spectators with the learned potential PET-MAD (159 atoms): 1,550 s on 16 vCPUs (AMD EPYC).", "rev-vdW-DF2 search for a saddle and its ends in our DFT code, with the learned potential PET-MAD choosing the steps (159 atoms): 1,729 s on 16 vCPUs (AMD EPYC).", "r²SCAN+rVV10 single point on a slab in our DFT code, with a search for lower electronic states, 2 runs (154 to 159 atoms): 317 to 506 s each on 16 vCPUs (Intel Xeon).", "optB88-vdW single point on a slab in our DFT code, with a search for lower electronic states, 2 runs (154 to 159 atoms): 142 to 1,054 s each on 16 vCPUs (Intel Xeon).", "RPBE single point on a slab in our DFT code, with a search for lower electronic states, 2 runs (154 to 159 atoms): 44 to 1,480 s each on 16 vCPUs (AMD EPYC, Intel Xeon).", "rev-vdW-DF2 force constants of an adsorbate by finite differences in our DFT code (159 atoms): 1,594 s on 16 vCPUs (Intel Xeon)."]}